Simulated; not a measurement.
{"film": "porous organosilicate glass (SiCOH) with two methyl groups to three Si", "guest": "Tl", "charge": "+1", "method": "Plane-wave PAW DFT in our DFT code, at Γ, in fixed periodic cells with one added atom of the guest. Many starts were proposed by a learned potential, and r²SCAN found every structure here, with a cutoff of 330 eV, coarse grids and a held total spin. Energies are single points at those structures, with a free spin and the program's search for lower electronic states, in r²SCAN, r²SCAN+rVV10 and PBEsol at 570 eV, and in HSE06 and DD-PBE0 at 510 eV. (The cutoffs are smooth, and the program's warnings quote their upper ends, 10% higher.) Another method may prefer another site, spin or path than r²SCAN's. DD-PBE0 is PBE0 with 1/ε∞ of exact exchange, here 0.54. A full shell with a wide gap was tested for a magnetic state only in r²SCAN. There is no spin–orbit coupling, and no thermal or zero-point term. A cell's highest filled and lowest empty Kohn–Sham levels are given where they lie at the guest, shifted for its images, which can put them outside the gap.", "cells": "The film is modelled by 5 periodic cells, with no surface, which were chosen from 12 for a low energy and a wide gap. Each was built from chosen groups, with no dangling bond, by Wooten, Winer and Weaire's bond switching on our own rough springs, at a chosen 1.12 g/cm³ and around a pore about 1 nm wide, so its chemistry is assumed, and a deposited film has more defects. The learned potential PET-MAD-S 1.6 then relaxed each, with or without a brief anneal, and kept whichever of 50 or more local disturbances lowered it, and r²SCAN+rVV10 relaxed it to zero stress. This record uses 3 of them.", "check_against_measurements": "This film and charge haven't been checked. In the method's main check, which it missed, singly charged ions' barriers in SiO₂ and As₂Se₃ were about a quarter too low. Six looser comparisons were from 56% too low to 31% too high, and four disputed or doubtful measurements were missed by factors of 2 to 9.", "known_errors": "Cells' barriers scatter by a median 21% of their mean. A missed chain leaves a barrier too high, and a missed site too low. Searched twice as hard from another seed, 11 barriers under 2.8 eV moved by a mean of 7% (37% at worst). Higher ones are usually too high: 11 moved by a mean of 12% (39% at worst), mostly downwards. The RPA, at r²SCAN's structures, differed from 113 full shells' barriers by a mean of 4%, and VASP's r²SCAN from 14 barriers by 1%. In cells four times as large, 9 barriers at charge +1 moved by a mean of 1.4%, and 3 other saddles weren't found again. Real films have rarer and deeper traps, and other defects, than a few small cells do.", "film_alone": {"atoms_in_a_cell": {"Si": 27, "C": 18, "O": 45, "H": 54}, "density_g_per_cm3": 1.29, "r²SCAN_permittivity_at_Γ_as_a_median_of_three_cells": {"static": 2.59, "optical": 1.85}, "gap_at_Γ_eV": {"r²SCAN": 6.39, "r²SCAN+rVV10": 6.26, "PBEsol": 5.65, "HSE06": 7.02, "DD-PBE0": 10.24}}, "definitions": "A cell's barrier is the highest top on the lowest chain of hops found that takes the guest from its lowest site to a site at least 10 Å away, and counts from the lowest site. The search, in r²SCAN, pulled the guest from the low sites in many directions, ran elastic bands between some of them, converged the saddles that mattered, and relaxed to both sides of each. The other methods were run only at the first site and r²SCAN's one or two highest tops, so they can miss their own highest. It's that atom's own barrier, with no field and no other defect. The charge is the whole cell's, and the barrier has no correction for its images. The film's strain energy is that of its atoms as they stand, with the guest taken away, over the untouched film. Its lasting change compares the last site with the first, each emptied and relaxed. Two of the film's atoms count as bonded up to 0.33 Å over their covalent radii's sum, unless both are Si, Ge, B or P and they share two or more N, O or C neighbours. A bond is listed as broken or made only if their distance also changes by over 0.5 Å, and a metal's contacts with metals, Si or Ge aren't listed.", "this_charge's_mean_energy_over_the_stablest_at_mid-gap_eV": {"r²SCAN": 0.0, "HSE06": 0.0}, "mean_barrier_eV": {"r²SCAN": 0.45, "r²SCAN+rVV10": 0.51, "PBEsol": 0.42, "HSE06": 0.36, "DD-PBE0": 0.34}, "methods_spread_percent_of_r²SCAN's": 38, "methods_agree_on_the_cells'_order": true, "rates": {"about": "log₁₀ of the rate a second of such a move, from each method's mean barrier, with an assumed prefactor of 10¹³ a second, no field, and the film and the charge unchanged. An error of 0.2 eV is 1.5 powers of ten at 400 °C.", "100 °C": {"r²SCAN": 6.9, "r²SCAN+rVV10": 6.1, "PBEsol": 7.3, "HSE06": 8.1, "DD-PBE0": 8.4, "r²SCAN's_slowest_and_fastest_cells": [5.6, 8.4]}, "400 °C": {"r²SCAN": 9.6, "r²SCAN+rVV10": 9.2, "PBEsol": 9.9, "HSE06": 10.3, "DD-PBE0": 10.5, "r²SCAN's_slowest_and_fastest_cells": [8.9, 10.4]}}, "by_cell": {"cell 1": {"search": "157 pulls and 5 bands met 70 sites and 12 converged saddles, in 8,014 force calls, of which the last 3,733 gained little or nothing.", "barrier_eV": {"r²SCAN": 0.55, "r²SCAN+rVV10": 0.56, "PBEsol": 0.47, "HSE06": 0.55, "DD-PBE0": 0.55}, "r²SCAN": {"lowest_site": {"film's_bonds_changed": "none", "neighbours_Å": "none (the nearest is O at 2.82)", "guest's_Bader_charge_e": 0.87, "cell's_moment_μB": 0, "lowest_empty_level": {"over_the_film's_valence_edge_eV": 4.16, "share_on_the_guest": 0.6}, "film's_strain_energy_eV": 0.33, "atoms_within_3.6_Å_of_the_guest_xyz": "O 1.21 2.52 0.30; O 1.38 -0.77 -2.40; O 0.88 -1.36 2.46; H -2.20 0.03 2.27; O 2.63 1.17 -1.30; O 0.63 1.14 3.12; O -1.37 -2.50 1.93; H -0.88 -2.80 -1.84; O -0.85 2.84 1.83; Si 2.90 -0.21 -2.10"}, "highest_top": {"distance_from_the_lowest_site_Å": 4.8, "film's_bonds_changed_since_then": "none", "neighbours_Å": "none (the nearest is O at 2.75)", "guest's_Bader_charge_e": 0.85, "cell's_moment_μB": 0, "lowest_empty_level": {"over_the_film's_valence_edge_eV": 4.23, "share_on_the_guest": 0.58}, "film's_strain_energy_eV": 0.59, "atoms_within_3.6_Å_of_the_guest_xyz": "O -1.13 -2.45 -0.53; H 0.36 2.58 -0.93; O -2.57 -0.71 0.75; H 0.56 1.47 -2.33; O 0.97 -2.58 1.03; C 0.96 2.35 -1.81; Si 0.33 -3.19 -0.36; O 1.20 -2.56 -1.59; O -1.55 0.32 2.91; Si -2.58 -2.27 0.22; O 3.24 0.70 -1.03"}, "hops": [{"top_eV": 0.28, "top_is": "the highest point of a pull or a band, as no saddle converged", "neighbours_at_the_top_Å": "none (the nearest is O at 2.77)", "next_site_eV": 0.02, "neighbours_there_Å": "none (the nearest is O at 2.83)", "guest_moves_Å": 3.6, "film's_largest_move_Å": 1.9, "lesser_sites_passed": 1}, {"top_eV": 0.55, "top_is": "the highest point of a pull or a band, as no saddle converged", "neighbours_at_the_top_Å": "none (the nearest is O at 2.75)", "next_site_eV": 0.2, "neighbours_there_Å": "O 2.67", "guest_moves_Å": 4.1, "film's_largest_move_Å": 3.0}, {"top_eV": 0.5, "neighbours_at_the_top_Å": "none (the nearest is H at 2.72)", "next_site_eV": 0.19, "neighbours_there_Å": "none (the nearest is O at 2.72)", "guest_moves_Å": 5.5, "film's_largest_move_Å": 2.5, "lesser_sites_passed": 2}], "film's_bonds_changed_at_the_end": "none", "lasting_change_in_the_film_eV": 0.04}}, "cell 2": {"search": "163 pulls and 4 bands met 45 sites and 14 converged saddles, in 4,765 force calls, of which the last 3,681 gained little or nothing.", "barrier_eV": {"r²SCAN": 0.34, "r²SCAN+rVV10": 0.4, "PBEsol": 0.32, "HSE06": 0.25, "DD-PBE0": 0.23}, "r²SCAN": {"lowest_site": {"film's_bonds_changed": "none", "neighbours_Å": "none (the nearest is O at 2.83)", "guest's_Bader_charge_e": 0.85, "cell's_moment_μB": 0, "lowest_empty_level": {"over_the_film's_valence_edge_eV": 4.13, "share_on_the_guest": 0.59}, "film's_strain_energy_eV": 0.34, "atoms_within_3.6_Å_of_the_guest_xyz": "O -0.99 2.14 1.57; O 1.30 2.50 -0.53; O 2.33 -1.60 0.50; O 2.55 0.91 1.05; O -2.70 1.17 -0.08; H 0.64 -2.04 -2.17; H 1.90 -0.81 -2.47; Si -2.05 2.56 0.42; Si 2.93 -0.56 1.61; C 1.72 -1.87 -2.28; O -1.21 3.17 -0.82"}, "highest_top": {"distance_from_the_lowest_site_Å": 8.4, "film's_bonds_changed_since_then": "none", "neighbours_Å": "O 2.62", "guest's_Bader_charge_e": 0.85, "cell's_moment_μB": 0, "lowest_empty_level": {"over_the_film's_valence_edge_eV": 3.82, "share_on_the_guest": 0.6}, "film's_strain_energy_eV": 0.41, "atoms_within_3.6_Å_of_the_guest_xyz": "O 1.70 1.14 -1.63; H 0.78 -2.47 -0.40; H -2.52 1.10 -0.10; O 0.48 2.79 -0.14; H -2.85 -0.51 0.62; H -0.22 -2.79 1.05; H -1.54 1.65 2.05; C 0.00 -3.11 0.03; H -0.90 -3.03 -0.58; C -3.25 0.30 0.01; Si 1.28 2.72 -1.55; O 1.20 -0.82 -3.20; C -0.95 2.54 2.30"}, "hops": [{"top_eV": 0.16, "neighbours_at_the_top_Å": "O 2.66", "next_site_eV": 0.03, "neighbours_there_Å": "none (the nearest is O at 2.79)", "guest_moves_Å": 3.8, "film's_largest_move_Å": 0.5, "lesser_sites_passed": 2}, {"top_eV": 0.23, "neighbours_at_the_top_Å": "O 2.64", "next_site_eV": 0.12, "neighbours_there_Å": "O 2.65", "guest_moves_Å": 4.5, "film's_largest_move_Å": 0.3, "lesser_sites_passed": 1}, {"top_eV": 0.34, "neighbours_at_the_top_Å": "O 2.62", "next_site_eV": 0.14, "neighbours_there_Å": "none (the nearest is O at 2.73)", "guest_moves_Å": 3.1, "film's_largest_move_Å": 1.7, "lesser_sites_passed": 3}, {"top_eV": 0.32, "neighbours_at_the_top_Å": "none (the nearest is O at 2.76)", "next_site_eV": 0.27, "neighbours_there_Å": "none (the nearest is O at 2.71)", "guest_moves_Å": 2.7, "film's_largest_move_Å": 0.7}], "film's_bonds_changed_at_the_end": "none", "lasting_change_in_the_film_eV": 0.0}}, "cell 3": {"search": "147 pulls and 5 bands met 33 sites and 15 converged saddles, in 5,358 force calls, of which the last 3,855 gained little or nothing.", "barrier_eV": {"r²SCAN": 0.47, "r²SCAN+rVV10": 0.57, "PBEsol": 0.47, "HSE06": 0.29, "DD-PBE0": 0.26}, "r²SCAN": {"lowest_site": {"film's_bonds_changed": "none", "neighbours_Å": "none (the nearest is O at 2.83)", "guest's_Bader_charge_e": 0.84, "cell's_moment_μB": 0, "lowest_empty_level": {"over_the_film's_valence_edge_eV": 4.36, "share_on_the_guest": 0.51}, "film's_strain_energy_eV": 0.34, "atoms_within_3.6_Å_of_the_guest_xyz": "O -0.57 2.29 -1.55; O 1.78 1.76 1.39; O -1.85 2.11 0.66; O -1.35 -1.25 2.31; H 2.13 0.65 -2.02; O 0.94 -0.22 2.85; H -2.85 -1.63 -0.49; Si -0.62 -0.20 3.31; H -2.28 -0.23 -2.54; H -3.45 -0.20 0.38; O -1.20 1.27 3.05; Si -1.87 2.94 -0.76; Si 0.92 2.84 -1.98; Si 2.15 0.89 2.74"}, "highest_top": {"distance_from_the_lowest_site_Å": 12.2, "film's_bonds_changed_since_then": "none", "neighbours_Å": "none (the nearest is O at 2.76)", "guest's_Bader_charge_e": 0.87, "cell's_moment_μB": 0, "lowest_empty_level": {"over_the_film's_valence_edge_eV": 3.21, "share_on_the_guest": 0.69}, "film's_strain_energy_eV": 0.27, "atoms_within_3.6_Å_of_the_guest_xyz": "O -1.27 -0.05 2.45; O -0.27 2.21 1.72; H 0.20 -2.84 -0.40; H -1.57 -2.56 -0.43; H -0.63 -2.43 -1.94; C -0.72 -2.96 -0.99; Si -0.32 1.17 2.99; O 1.16 0.61 3.24"}, "hops": [{"top_eV": 0.21, "neighbours_at_the_top_Å": "O 2.62", "next_site_eV": 0.08, "neighbours_there_Å": "O 2.68", "guest_moves_Å": 3.5, "film's_largest_move_Å": 0.7}, {"top_eV": 0.27, "neighbours_at_the_top_Å": "none (the nearest is O at 2.78)", "next_site_eV": 0.06, "neighbours_there_Å": "O 2.65", "guest_moves_Å": 6.5, "film's_largest_move_Å": 2.0, "lesser_sites_passed": 2}, {"top_eV": 0.47, "neighbours_at_the_top_Å": "none (the nearest is O at 2.76)", "next_site_eV": 0.13, "neighbours_there_Å": "none (the nearest is O at 2.77)", "guest_moves_Å": 8.2, "film's_largest_move_Å": 2.7, "lesser_sites_passed": 2}], "film's_bonds_changed_at_the_end": "none", "lasting_change_in_the_film_eV": 0.0}}}, "doubts": ["Some of these results are doubtful; see the notes after them."], "notes_on_the_results": {"doubts": ["The highest top in cell 1 is the highest point of a pull or a band, as no saddle converged, so it's rough, and more often too high than too low."]}, "run_times": ["further relaxations at one charge, in r²SCAN at the searches' cutoff, in our DFT code, 3 runs (145 atoms): 866 to 1,440 s each on 8 vCPUs (AMD EPYC).", "a stretch of the search for hops, in r²SCAN at the searches' cutoff, in our DFT code, 5 runs (145 atoms): 195 to 7,741 s each on 16 vCPUs (AMD EPYC, Intel Xeon).", "single points in r²SCAN, with the search for lower states, in our DFT code, 8 runs (144 to 145 atoms): 114 to 934 s each on 8 vCPUs (AMD EPYC, AMD EPYC 9755, Intel Xeon).", "single points in r²SCAN, then r²SCAN+rVV10, then PBEsol, with the search for lower states, in our DFT code, 9 runs (145 atoms): 69 to 126 s each on 8 vCPUs (AMD EPYC, AMD EPYC 9755, Intel Xeon).", "single points in HSE06, then DD-PBE0, with the search for lower states, in our DFT code, 9 runs (145 atoms): 16 to 36 s each on one H100.", "relaxations of the film with the guest taken out, in r²SCAN at the searches' cutoff, in our DFT code, 3 runs (144 atoms): 235 to 382 s each on 4 vCPUs (AMD EPYC, AMD EPYC 9755)."]}